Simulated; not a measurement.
{"formula": "Hf", "space_group": "P6_3/mmc", "property": "sound speeds, the Debye temperature, and rough estimates of the thermal conductivity", "method": {"name": "Christoffel's equation for sound, starting from the crystal as relaxed in PBE+D3", "program": "dft", "run_in": "PBE+D3", "by_quantity": ["Debye temperature, longitudinal speed of sound, transverse speed of sound: PBE+D3, from the elastic constants"], "in_general": "The elastic constants, from strained cells in the ground state's own method, give the speeds and the Debye temperature. Cahill's model gives the conductivity of a glass, and Slack's formula a rough one for the crystal, with no scattering calculated and the anharmonicity guessed from Poisson's ratio. In our test on 51 measured crystals, with r²SCAN's elastic constants, Slack's was typically off by a factor of 2.6, either way. The ground state's own program gives the stresses. Our own scripts fit the elastic constants to them, and apply the published formulas."}, "values": {"longitudinal_sound_speed_of_a_polycrystal_in_km/s": 3.74, "shear_sound_speed_of_a_polycrystal_in_km/s": 2.07, "Debye_mean_of_the_sound_speeds_in_km/s": 2.31, "highest_sound_speed_in_any_direction_in_km/s": 3.9, "lowest_sound_speed_in_any_direction_in_km/s": 2.0, "acoustic_impedance_of_a_polycrystal_in_MRayl": 50.8, "Debye_temperature_from_the_elastic_constants_in_K": 246, "least_lattice_thermal_conductivity_at_300_K_by_Cahill's_model_in_W/(m_K)": 0.54, "lattice_thermal_conductivity_at_300_K_by_Slack's_formula_in_W/(m_K)": null}, "structure": {"cell": {"a": 3.17, "c": 5.018}, "sites": [["Hf", "2c", "1/3", "2/3", 0.25]], "relaxed_in": "PBE+D3", "starting_structure": "a measured one from the Crystallography Open Database"}, "notes_on_the_results": {"notes": ["Sound, from the elastic constants by the DFT code's PBE+D3: in a polycrystal 3.74 km/s lengthwise and 2.07 in shear, from a bulk modulus of 112 GPa, a shear modulus of 58.3 GPa and a density of 13.57 g/cm³. Its acoustic impedance is 50.8 MRayl.", "The three waves' speeds in km/s are 3.74, 2.08 and 2.00 along a; 3.90, 2.00 and 2.00 along c. Over all directions they range from 2.00 to 3.90.", "Debye temperature: 246 K, from a mean speed of 2.31 km/s, which is over the single crystal's directions and weights the slowest waves most.", "Cahill's model gives 0.54 W/(m K) at 300 K for the conductivity that its lattice would have as a glass, which is roughly the least that it could have.", "In PBE+D3 it is a metal, whose electrons carry and scatter heat, so Slack's estimate is left out."]}, "run_times": {"this_calculation": ["PBE+D3 relaxation in a fixed cell for the elastic constants, 2 runs (2 atoms, 10,816 k-points, 1 step): 8 to 16 s each on 4 vCPUs.", "PBE+D3 relaxation in a fixed cell for the elastic constants, 2 runs (2 atoms, 10,816 k-points, 3 steps): 26 to 28 s each on 16 vCPUs (AMD EPYC).", "Together these used 16 vCPU-minutes."]}}